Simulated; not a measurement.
{"formula": "Cu2ScO4", "space_group": "C2/c", "property": "band gap and magnetic moments under pressure", "method": {"name": "r²SCAN, from cells of slightly less and more volume with the shape and atoms relaxed, at 0 K", "program": "dft", "known_error": "In our tests of r²SCAN on nine mostly stiff crystals without moments, the gap's dE/d ln V was on average 1.0 eV from the measured one and its dE/dP 7 meV per GPa, though a soft crystal's error per GPa can be many times that, and those tests say nothing of a magnet's slopes."}, "notes": ["The remaining notes are on the crystal's structure and ground state.", "r²SCAN can choose the wrong magnetic order, or give one to a crystal that really has none."], "caution": "Some of these results are doubtful; see the notes after them.", "structure": {"cell": {"a": 7.529, "b": 9.366, "c": 5.391, "beta": 133.38}, "sites": [["Cu", "4a", 0, 0, 0], ["Cu", "4c", 0.25, 0.25, 0], ["Sc", "4e", 0, 0.3735, 0.25], ["O", "8f", 0.1613, 0.1799, 0.2172], ["O", "8f", 0.1965, 0.4262, 0.0949]], "relaxed_in": "r²SCAN", "starting_structure": "a calculated one from the Materials Project"}, "values": {"gap_slope_with_pressure_meV_per_GPa": -4.3, "gap_slope_with_log_volume_eV": 0.8, "least_direct_gap_slope_with_log_volume_eV": 1.0, "log_moment_slope_with_log_volume": 0.16, "hydrostatic_bulk_modulus_GPa": 186}, "ground_state": {"method": "r²SCAN", "program": "dft", "energy_above_hull_meV_per_atom": 4, "band_gap_eV": 0.46, "magnetic_order": "antiferromagnetic"}, "notes_on_the_results": {"notes": ["With 2% less and more volume (steps of 0.02 in ln V), and the shape and atoms relaxed, in the same magnetic order, the pressure changes by +3.88 and −3.54 GPa, which is a bulk modulus of 186 GPa. Each 1% of volume changes a by 0.36%, b by 0.27% and c by 0.33%, and the angles too.", "The r²SCAN gap changes by −16 meV when squeezed and by +16 meV when stretched, so dE/d ln V is 0.80 eV and dE/dP is −4.3 meV per GPa.", "The least direct gap changes by −20 meV when squeezed and by +20 meV when stretched, so its dE/d ln V is 1.00 eV and its dE/dP is −5.4 meV per GPa.", "The integral of the spin density's size, which is 0.14 μB per atom, changes by −0.33% when squeezed and by +0.30% when stretched, so d ln m/d ln V is 0.16.", "A slope of under 1 eV in the volume is within the method's error, so even its sign is unsure.", "The remaining notes are on the crystal's structure and ground state.", "Without a U, the gap in r²SCAN of a compound with moments on an open d shell can be several times too narrow."]}, "run_times": {"this_property": ["r²SCAN relaxation in a fixed cell, 7 runs (28 atoms, 150 k-points, spin-polarised): from 44 s (1 step) to 1.9 min (4 steps) on 16 vCPUs (AMD EPYC), summing to 8.1 min.", "r²SCAN single point with band energies, 3 runs (28 atoms, 150 k-points, bands at 31 k-points, spin-polarised): 30 to 41 s each on 16 vCPUs (AMD EPYC), summing to 1.7 min.", "Together these used 2.6 vCPU-hours."]}}